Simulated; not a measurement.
{"formula": "VRu2P", "space_group": "Cmcm", "property": "Bader charges", "method": {"name": "r²SCAN, with Bader's analysis of the density", "program": "our DFT code", "known_error": "In our tests on over 100 crystals, our DFT code's and VASP's mean charges of an element differed by 0.01 e in the median, and by about 0.3 e at most, in perchlorates, where our DFT code's match a calculation with all the electrons."}, "notes": ["A Bader charge is not an oxidation state: in a salt it's usually smaller, and in an alloy it also counts how the atoms share the space.", "Our own script averages the atoms' charges, and gives any maximum of the density on a bond between two like atoms of a non-metal or metalloid to those atoms.", "Electrons between the atoms, as in an electride, count as an atom's unless the density has a maximum there.", "The remaining notes are on the crystal's structure and ground state.", "r²SCAN can give a metal moments that are too large, or that the real one lacks, and can choose the wrong order."], "values": {"mean_charges_e": {"V": 1.19, "Ru": -0.4, "P": -0.39}, "mean_basin_volumes_Å3": {"V": 9.4, "Ru": 15.1, "P": 12.6}}, "structure": {"cell": {"a": 2.898, "b": 10.348, "c": 6.973}, "sites": [["V", "4c", 0, 0.0296, 0.25], ["Ru", "8f", 0, 0.3686, 0.0446], ["P", "4c", 0, 0.7461, 0.25]], "relaxed_in": "r²SCAN", "starting_structure": "a calculated one from the Alexandria database"}, "ground_state": {"method": "r²SCAN", "program": "our DFT code", "energy_above_hull_meV_per_atom": 98, "magnetic_order": "antiferromagnetic"}, "run_times": {"this_property": ["Our DFT code, r²SCAN single point with Bader charges (16 atoms, 432 k-points, spin-polarised): 63 s on 16 vCPUs (Intel Xeon)."]}}